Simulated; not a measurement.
{"formula": "SrCaFe2As2F2", "space_group": "P4mm", "property": "magnetic ground state among collinear orders", "method": {"name": "r²SCAN", "program": "dft", "known_error": "On insulators without a U in our tests, it told rightly whether a magnet has a net moment or is an antiferromagnet in 124 of 135, missed measured ordered moments by 0.4 μB on average, and gave an order to 9 of 22 that really have none. Its competing phases and elements may have used one too. Put on one zero, their energies agreed within 0.13 meV per atom in nine of ten, but about one magnetic run in fifty ended in another state."}, "notes": ["The moments are spins alone, and a site's is that within a sphere whose radius is about 0.4 of its atom's shortest bond.", "In square sheets of Fe in tetrahedra, r²SCAN gives moments that are too large, and often a gap. Real crystals with such sheets are mostly metals, with smaller moments or, as in FeSe and LiFeAs, no magnetic order."], "caution": "Some of these results are doubtful; see the notes after them.", "values": {"magnetic_order": "antiferromagnetic", "kind_of_order_is_decided_in_this_method": true, "net_moment_μB_per_formula_unit": 0.0, "site_moments_μB": {"Fe": [2.9, -2.9]}, "list_of_orders": [{"order": "the ground state's order (spins opposed in half of the Fe–Fe pairs at 2.81 Å, all at 3.98 Å and all at 8.79 Å)", "energy_meV_per_magnetic_atom": -349}, {"order": "spins opposed in half of the Fe–Fe pairs at 2.81 Å, all at 3.98 Å and none at 8.79 Å", "energy_meV_per_magnetic_atom": -349}, {"order": "spins opposed in half of the Fe–Fe pairs at 2.81 Å, half at 3.98 Å and none at 8.79 Å", "energy_meV_per_magnetic_atom": -183}, {"order": "spins opposed in all of the Fe–Fe pairs at 2.81 Å, none at 3.98 Å and none at 8.79 Å", "energy_meV_per_magnetic_atom": -119}, {"order": "parallel spins", "energy_meV_per_magnetic_atom": 0}]}, "structure": {"cell": {"a": 3.978, "c": 8.791}, "sites": [["Sr", "1a", 0, 0, 0], ["Ca", "1b", 0.5, 0.5, 0.3082], ["Fe", "2c", 0.5, 0, 0.6487], ["As", "1a", 0, 0, 0.488], ["As", "1b", 0.5, 0.5, 0.811], ["F", "2c", 0.5, 0, 0.1664]], "relaxed_in": "r²SCAN", "starting_structure": "a calculated one from the Open Quantum Materials Database"}, "ground_state": {"method": "r²SCAN", "program": "dft", "energy_above_hull_meV_per_atom": 4}, "notes_on_the_results": {"notes": ["By their coarse meshes of k-points, the list's energies can be several meV off.", "Spins are opposed in half of the Fe–Fe pairs at 2.81 Å and in all at 3.98 Å. The spins form alternating (111) layers, 2.7 Å apart.", "This is the lowest state found from 22 collinear starts. The list's distances and energies, per Fe, are from rougher runs with fewer k-points, on one structure close to the final one. With the two compared states relaxed and with the full k-points, this state lies 300 meV per Fe below parallel spins. The list leaves out further states, from +0.1 up. In the list, the states at −183, −119 and 0 are metals.", "In its magnetic order, a distortion strains the crystal by up to 1.5%, which is averaged out in the structure that is given."]}}